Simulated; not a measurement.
{"formula": "FePd4", "space_group": "I4/m", "property": "orbital make-up of the electronic states", "method": {"name": "r²SCAN, with Löwdin's projections of the states", "program": "our DFT code", "known_error": "In our tests on 61 crystals, our DFT code and VASP agreed within 0.05 eV on a centre and 1 point on a share nine times in ten, but another choice of orbitals often changes a share by 10 to 60% of itself, and typically moves a centre by 0.1 eV, or by 0.3 for an early metal's d and 0.7 for a metal's p."}, "notes": ["Our DFT code projects the states on free atoms' orbitals, made orthogonal by Löwdin's method, and our own script averages over energy, so counts and shares are approximate.", "A shell's centre is the mean energy of the middle 80% of its filled states, over all its element's atoms, and its marks are the means around their 10% and 90% points. Its count includes its share of the bonds, so a formally empty shell has one too.", "Energies are from the Fermi level, and states are counted down to −12 eV. A shell may have gaps between its marks, so its centre is a mean and needn't be a level. Weight in a distant band can pull a mark far out, and the centre too.", "Densities of states are of both spins, and are converged to about 5%, except beside narrow peaks and in dips. Those at the Fermi level are averaged over about 0.1 eV, so beside a steep edge they take in its tail.", "The rest of the states lies in shells that aren't named, such as most elements' outer s, or in no orbital, as between the atoms. Most metals' empty p shells aren't projected on, so their neighbours' counts and shares take in part of that weight.", "The remaining notes are on the crystal's structure and ground state.", "r²SCAN puts the magnetic metals Cr, Fe and Co too low in energy beside many of their compounds, so one that has been made can seem unstable, most of all where that element is among its competing phases.", "r²SCAN can give a metal moments that are too large, or that the real one lacks, and can choose the wrong order."], "structure": {"cell": {"a": 6.123, "c": 3.874}, "sites": [["Fe", "2a", 0, 0, 0], ["Pd", "8h", 0.2029, 0.3989, 0]], "relaxed_in": "r²SCAN", "starting_structure": "a calculated one, made by putting other elements into a structure from the Materials Project or the Crystallography Open Database and relaxing it with the learned potential PET-OMat"}, "values": {"filled_shells": {"Fe 3d": {"electrons_per_atom": 6.3, "centre_eV": -3.91, "lower_mark_eV": -5.4, "upper_mark_eV": -1.1}, "Pd 4d": {"electrons_per_atom": 9.3, "centre_eV": -2.8, "lower_mark_eV": -4.9, "upper_mark_eV": -0.8}}, "states_at_the_fermi_level_per_eV_per_atom": 0.82, "mean_states_per_eV_per_atom_in_ranges_from_the_fermi_level": {"−1.5 to 0 eV": 1.43, "−0.3 to 0 eV": 0.89, "0 to 0.3 eV": 0.73, "0 to 1.5 eV": 0.76}, "shares_at_the_fermi_level_percent": {"Pd 4d": 52, "Fe 3d": 33, "the rest": 15}, "states_at_the_fermi_level_per_eV_per_atom_of_its_element": {"Fe 3d": 1.34, "Pd 4d": 0.54}}, "ground_state": {"method": "r²SCAN", "program": "our DFT code", "energy_above_hull_meV_per_atom": 26, "magnetic_order": "ferromagnetic"}, "notes_on_the_results": {"notes": ["Within 1.5 eV of the Fermi level the density of states, per eV and atom and averaged over about 0.1 eV, is highest (2.18) at −1.30 eV. Within 1.5 eV of the Fermi level it is lowest (0.36) at the upper end of that range."]}, "run_times": {"this_property": ["Our DFT code, r²SCAN single point with density of states (5 atoms, 11×11×11 k-mesh, 20×20×20 k-mesh for the density of states, spin-polarised): 47 s on 16 vCPUs (AMD EPYC)."]}}